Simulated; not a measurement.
{"formula": "MnGaAlSe4", "space_group": "I-4", "property": "refractive index and optical absorption", "method": {"name": "r²SCAN+rVV10 by independent particles, moved to HSE06's gap, without excitons, local fields, phonons or spin–orbit coupling", "program": "dft", "known_error": "We have no test on magnets, and in our tests on 54 other crystals with direct gaps over 1.2 eV, it missed the refractive index measured below the gap by 3% on average."}, "notes": ["In a magnet one shift for all transitions is crude, and those within an ion's own shell, which colour many such crystals, are missing.", "The onsets share the error of HSE06's gap. In our tests on eight chalcogenides of divalent manganese, HSE06 missed the measured gap by 0.3 eV on average, and was about 1 eV too narrow in the one oxide.", "The remaining notes are on the crystal's structure and ground state.", "Without a U, the gap in r²SCAN+rVV10 of a compound with moments on an open d shell can be several times too narrow.", "r²SCAN+rVV10 can choose the wrong magnetic order, or give one to a crystal that really has none."], "caution": "Some of these results are doubtful; see the notes after them.", "values": {"refractive_index_at_long_wavelengths": 2.42, "electronic_permittivity": 5.86, "refractive_index_at_589_nm": 2.56, "refractive_index_at_589_nm_by_polarisation": {"across c": 2.56, "along c": 2.55}, "birefringence_at_long_wavelengths": 0.014, "birefringence_at_589_nm": 0.012, "abbe_number": 13, "onset_of_direct_absorption_at_1_per_μm_eV": 3.28, "onset_above_band_gap_eV": 0.17, "onset_of_direct_absorption_at_10_per_μm_eV": 3.57, "direct_absorption_at_589_nm_per_μm": 0, "efficiency_of_an_ideal_solar_cell_0.5_μm_thick_by_direct_absorption_percent": 2.5}, "structure": {"cell": {"a": 5.662, "c": 10.784}, "sites": [["Mn", "2a", 0, 0, 0], ["Ga", "2c", 0, 0.5, 0.25], ["Al", "2b", 0, 0, 0.5], ["Se", "8g", 0.2323, 0.2468, 0.6332]], "relaxed_in": "r²SCAN+rVV10", "starting_structure": "a calculated one from the Open Quantum Materials Database"}, "ground_state": {"method": "r²SCAN+rVV10", "program": "dft", "energy_above_hull_meV_per_atom": 1, "magnetic_order": "antiferromagnetic"}, "notes_on_the_results": {"notes": ["Every transition is moved up by 0.74 eV, which makes the least direct gap 3.14 eV, as in HSE06. The band gap in HSE06 is 3.11 eV, and without phonons nothing is absorbed between the two.", "The transition across r²SCAN+rVV10's least direct gap is weak: its Kane energy 2|p|²/m is 0.08 eV, as a mean over polarisations (0.10 across c and 0.05 along c). The first transition at that point whose mean Kane energy is 1 eV or more lies 1.73 eV higher.", "Some polarisation reaches 1 per μm at 3.21 eV, and at 3.35 eV all of them do, a spread of 0.14 eV. By axis, it is first reached at 3.32 eV across c and 3.26 eV along c.", "Up to 10 eV, the mean ε₂, smoothed, has a peak of 9.3 at 6.9 eV.", "Sunlight (AM1.5G) offers 1.3 mA/cm² above the band gap of 3.11 eV, of which a film 500 nm thick on a mirror, with no reflection at its front, absorbs 1.0. With only the radiative loss of a perfect absorber with that gap, a film's efficiency would be 2.5%.", "The order of its spins splits polarisations that the given structure makes alike, so the spread of the onsets is unsure, and the birefringence may owe something to that order."]}, "run_times": {"this_property": ["HSE06 single point with band energies (14 atoms, 24 k-points, bands at 4 k-points, spin-polarised): 80 s on 16 vCPUs (AMD EPYC).", "r²SCAN+rVV10 single point with independent-particle optics, 2 runs (14 atoms, 128 k-points, spin-polarised): 2.2 min (1 k-point for the optics, 35 empty bands) and 28 min (74 empty bands) on 16 vCPUs (AMD EPYC).", "Together these used 8.5 vCPU-hours."]}}